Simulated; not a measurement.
{"formula": "Rb2SiOSe2", "space_group": "C2/m", "property": "relaxed structure and formation energy", "method": {"name": "r²SCAN+rVV10", "program": "dft"}, "notes": ["The hull is built from a list of measured and predicted phases of these elements, in the same method. Most of those were relaxed by a learned potential and then loosely by DFT, which in a few left the potential's cell as it was.", "A label such as Rb1 counts that element's sites, in the structure's order.", "Our list of phases has no other structure of this formula, so none was compared.", "The gap in r²SCAN+rVV10 is typically 20 to 30% too narrow, by our tests."], "caution": "Some of these results are doubtful; see the notes after them.", "values": {"formation_energy_eV_per_atom": -1.639, "energy_above_hull_meV_per_atom": 76, "cohesive_energy_eV_per_atom": 4.09, "band_gap_eV": 3.25, "gap_is_direct": false, "least_direct_gap_eV": 3.36, "density_g_per_cm3": 3.51, "volume_Å3_per_atom": 29.41, "magnetic_order": "none", "dimensions_of_bonding": 3, "is_polar": false, "nearest_neighbours_Å": {"Si–O": 1.71, "Si–Se": 2.21, "Rb–Se": 3.38}, "neighbours": {"Rb1": "5 Se at 3.42 to 3.47 Å and 2 O at 3.44 Å", "Rb2": "5 Se (1 at 3.38, 3 at 3.42 and 1 at 3.46 Å) [RbSe₅ square pyramid]", "Si": "2 O at 1.71 Å (89° apart) and 2 Se at 2.21 and 2.22 Å [SiO₂Se₂ tetrahedron, angles 89 to 115°]", "O": "2 Si at 1.71 Å (91° apart) and 2 Rb at 3.44 Å", "Se1": "1 Si at 2.22 Å and 5 Rb (3 at 3.42, 1 at 3.46 and 1 at 3.47 Å)", "Se2": "1 Si at 2.21 Å and 5 Rb at 3.38 to 3.46 Å"}, "shortest_distances_of_other_pairs_Å": {"Si–Si": 2.44, "Rb–Si": 3.92}, "lowest_mixture_of_other_formulas": [{"formula": "Rb4SiSe4", "space_group": "P-43n", "share_of_atoms": 0.75, "formation_energy_eV_per_atom": -1.27, "structure_is_by_analogy": true}, {"formula": "SiO2", "space_group": "P3_221", "share_of_atoms": 0.25, "formation_energy_eV_per_atom": -3.055, "structure_is_from": "the Materials Project"}], "energy_above_that_mixture_meV_per_atom": 76}, "structure": {"cell": {"a": 13.931, "b": 6.802, "c": 9.765, "beta": 130.28}, "sites": [["Rb", "4i", 0.0701, 0, 0.324], ["Rb", "4i", 0.2949, 0, 0.1935], ["Si", "4i", 0.401, 0, 0.8458], ["O", "4g", 0, 0.3245, 0], ["Se", "4i", 0.2145, 0, 0.776], ["Se", "4i", 0.3953, 0, 0.6141]], "relaxed_in": "r²SCAN+rVV10", "before_relaxation": {"source": "a calculated one, made by putting other elements into a structure from the Materials Project or the Crystallography Open Database and relaxing it with the learned potential PET-OMat", "space_group": "C2/m", "cell": {"a": 14.266, "b": 6.972, "c": 10.098, "beta": 129.46}, "sites": [["Rb", "4i", 0.0787, 0, 0.3492], ["Rb", "4i", 0.3002, 0, 0.1955], ["Si", "4i", 0.4039, 0, 0.852], ["O", "4g", 0, 0.3272, 0], ["Se", "4i", 0.2211, 0, 0.7867], ["Se", "4i", 0.3968, 0, 0.6238]]}}, "notes_on_the_results": {"notes": ["DFT reaches this structure both by itself and after a learned potential has taken the relaxation's first steps. No distortion of lower symmetry was looked for, except any that an order of spins or orbitals brings, so the crystal may be unstable against one.", "In a separate calculation of its elastic constants at 0 K, a strain lowered the structure's energy, so it came out mechanically unstable. These values are for it undistorted.", "Through its 2 O and 2 Se, Si shares an edge with 1 Si. That count leaves out Rb.", "The formation energy is relative to bcc Rb, diamond Si, O₂ molecules and trigonal Se.", "No moments survive from a start with parallel spins.", "The band gap is indirect, from the zone-boundary point k = (1, 0, −0.5) to Γ. The least direct gap lies at Γ. Here k is in the reciprocal axes of the conventional cell."], "on_the_method": {"known_error": "On compounds with a large volume per atom in our tests, it missed measured formation enthalpies by 0.06 eV per atom and volumes by 1.7% on average. Its competing phases and elements may have used any of our builds. Put on one zero, their energies agreed within 0.13 meV per atom in nine of ten, but about one magnetic run in fifty ended in another state."}}, "run_times": {"relaxation_and_ground_state": ["r²SCAN+rVV10 single point, 2 runs (12 atoms, spin-polarised): 8 s (24 k-points) and 9 s (36 k-points) on 4 vCPUs (AMD EPYC).", "r²SCAN+rVV10 single point (12 atoms, 120 k-points): 5 s on 16 vCPUs (AMD EPYC).", "r²SCAN+rVV10 relaxation, 2 runs (12 atoms): 4 s (18 k-points, 5 steps) and 5 s (36 k-points, 6 steps) on 16 vCPUs (AMD EPYC).", "r²SCAN+rVV10 single point with band energies (12 atoms, 36 k-points, bands at 67 k-points): 6 s on 16 vCPUs (AMD EPYC).", "r²SCAN+rVV10 single point with band energies (12 atoms, 36 k-points, bands at 21 k-points): 15 s on 4 vCPUs (Intel Xeon).", "Together these used 7.5 vCPU-minutes."]}}